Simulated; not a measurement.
{"formula": "Rh2Bi3", "space_group": "P6_3/mmc", "property": "optical response and colour of a metal", "method": {"name": "r²SCAN", "program": "dft", "known_error": "In our tests on 21 metals, its reflectance near 633 nm missed the measured one by 4 percentage points in the median, but by 19 to 28 in copper, TiN and AuAl₂, and in an earlier test by 38 in VN."}, "notes": ["The spectrum is that of independent particles, without local fields or spin–orbit coupling. The free electrons' damping isn't calculated, but taken as 0.1 eV. The transitions between bands are smeared by 0.1 eV, and their lifetimes, which would smooth peaks and dips, are left out.", "A reflectance is a flat surface's at normal incidence, and the colour is that of its mirror reflection in daylight. They and ε are means over polarisations. The film is free-standing and has that mean ε, and the sunlight is AM1.5G. The sphere is far smaller than the wavelength, and a value for a range is a mean over photon energy.", "The lowest plasmon is taken as the first energy at which ε₁ rises through zero with an ε₂ under 2, or under 5 if that zero is sharp. The strongest peak of energy loss can lie far higher. Over 8 eV ε₁ often grazes zero, so the plasmon can be many eV wide, and another zero could have counted. Its energy hasn't been tested against measurement."], "caution": "The crystal's structure or ground state is in some doubt; see the notes after the results.", "structure": {"cell": {"a": 4.471, "c": 13.511}, "sites": [["Rh", "4f", "1/3", "2/3", 0.1468], ["Bi", "2b", 0, 0, 0.25], ["Bi", "4f", "1/3", "2/3", 0.5744]], "relaxed_in": "r²SCAN", "starting_structure": "a calculated one, made by putting other elements into a structure from the Materials Project or the Crystallography Open Database and relaxing it with the learned potential PET-OMat"}, "values": {"unscreened_plasma_energy_of_free_electrons_eV": 4.58, "least_unscreened_plasma_energy_over_polarisations_eV": 4.19, "polarisation_of_plasmon_and_onset": "across c", "lowest_plasmon_eV": 15.71, "interband_onset_eV": null, "reflectance_percent": {"450 nm": 49, "550 nm": 60, "633 nm": 68, "650 nm": 69}, "permittivity_at_633_nm": {"ε1": -13, "ε2": 19}, "interband_ε2": {"0.5 eV": 93, "0.75 eV": 54, "1 eV": 35, "1.25 eV": 43, "1.5 eV": 35, "2 eV": 17, "3 eV": 14, "5 eV": 7.9}, "plasmonic_quality_−ε1/ε2_at_633_nm": 0.68, "colour_CIELAB": {"L*": 82, "a*": 3, "b*": 10, "C*": 10}, "sunlight_absorbed_by_an_opaque_piece_percent": 35, "daylight_through_a_10_nm_film_percent": 27, "width_of_hyperbolic_range_eV": 0.0, "absorption_of_a_small_sphere_in_water_um2_per_um3": {"400 to 700 nm": 17, "700 to 1350 nm": 3.8}, "mean_interband_ε2_from_800_to_2500_nm": 48}, "ground_state": {"method": "r²SCAN", "program": "dft", "energy_above_hull_meV_per_atom": 99, "magnetic_order": "none"}, "notes_on_the_results": {"notes": ["The free electrons' plasma energy is 4.58 eV (4.8 across c and 4.2 along c). The plasmon is given for light polarised across c, where the crystal conducts best. With the transitions between bands, the lowest plasmon lies at 15.71 eV, where that polarisation's ε₁ rises through zero and ε₂, with the free electrons' part, is 0.92.", "For light polarised across c, the ε₂ of the transitions between bands is already over 1 at 0.3 eV, the lowest energy that is looked at, so no onset is given. A clear window, in which it stays under 1 just above the plasmon, is looked for only where the plasmon lies under 5 eV.", "At 633 nm, depending on the polarisation, it reflects 70% across c and 64% along c, a contrast of 6 points.", "The absorption of a small sphere of it in water has no strong, clear peak between 0.5 and 5 eV, but rises to 65 μm² per μm³ by 5 eV. The sphere's plasmon needs ε₁ near −3.5 and a small ε₂.", "From 2.51 eV to 3.39 eV, ε₁ is negative for one polarisation and positive for another. But to count as hyperbolic it has to be larger in size than ε₂ in both, and no such range is 0.05 eV wide. Within that stretch it comes nearest at 2.76 eV, where ε is −2.6 + 13i across c and 1.9 + 14i along c.", "The remaining notes are on the crystal's structure and ground state.", "Another structure of this formula, one from Alexandria in space group R-3c, lies 33 meV per atom below the crystal."]}, "run_times": {"this_property": ["r²SCAN single point with independent-particle optics (10 atoms, 400 k-points, 167 bands, k·p interpolation between the k-points): 61 s on 4 vCPUs (AMD EPYC)."]}}